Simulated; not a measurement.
{"fragment": "CH3N(C)CH3", "formula": "C3H6N", "face": "Rh(111)", "about": "Part of a network of reactions for the thermal atomic layer deposition of Rh on itself. The slab was cut from the crystal at rev-vdW-DF2's lattice (a = 3.811 Å), and is 6.6 Å thick, with its lowest 50% of atoms held. In rev-vdW-DF2's tests of this slab with Cl, CO and an adatom, a finer k-mesh than the energies' moved an energy of adsorption by up to 0.01 eV (0.6%), a wider cell (where the site was the same) by 0.04 eV (2.1%), and more held layers by 0.06 eV (3.0%), where the percentages are of those energies' mean size. The clean slab has no moment in rev-vdW-DF2, but r²SCAN+rVV10 has a magnetic state that is 3 meV an atom lower, which isn't used.", "method": "Plane-wave PAW DFT. rev-vdW-DF2 made the structures and vibrations, from starts that learned potentials proposed, and r²SCAN+rVV10, optB88-vdW and RPBE are single points on those structures. optB88-vdW is close kin to rev-vdW-DF2, so their agreement shows little, and RPBE has no dispersion, so it binds large fragments too weakly. A star marks what is adsorbed. Each fragment is alone in its cell on a clean face, where a film that grows is crowded and rough. Energies are electronic, with no zero-point energy unless they say so. The slab is Rh64, with its lowest 32 atoms held, in a cell of 1.01 nm² by 25 Å, with a dipole correction. Its k-mesh is 2×2 shifted for structures and 3×3 shifted for energies, which are extrapolated from a Gaussian smearing of 0.2 eV. Each energy had a search for lower electronic states. rev-vdW-DF2's also tested for a magnet, and the other methods have spin only where it found one. Free molecules and solids were relaxed in rev-vdW-DF2 too, in cells and meshes of their own, and each method has one cutoff for them and the slab. Atoms count as bonded within 1.22 times the sum of their covalent radii plus 0.1 Å, and hollows of different stacking aren't told apart. Wavenumbers are with the slab held still, so by the reduced mass the stretch of a bond to one of its atoms is too low, by up to about half where that atom is much the lighter.", "search": "The learned potential PET-MAD relaxed 112 starts, which were made by docking it at random sites. It then tried 64 changes to the lowest. Another learned potential relaxed 144 more starts. DFT relaxed 3 of the proposed structures.", "known_errors": ["Against 9 binding energies of H, O and small molecules on Ru, Rh and Ir, derived from measurements, the mean absolute error was 0.33 eV (29% of the mean size) in rev-vdW-DF2, 0.49 (43%) in r²SCAN+rVV10, 0.33 (29%) in optB88-vdW and 0.29 (25%) in RPBE. In rev-vdW-DF2, all of them were too strong. RPBE's error is mostly that of NH₃ and two alkanes, which it binds too weakly or not at all. In rev-vdW-DF2, 7 differences between them of over 0.2 eV (0.61 on average) were 25% off, and 100% had the right sign. So rev-vdW-DF2 missed our pass mark (0.2 eV and 25%, with differences under 50% off and 85% right in sign). Trends between faces are barely tested. No measured case had a halogen, a precursor or a large ligand, or was on Mo or a compound.", "A random 75 early fragments were searched again, about three times as hard and from another seed. In rev-vdW-DF2 that found a state over 0.1 eV lower (3% of a mean formation energy) in 6 of them, by at most 0.8 eV. The larger ones among them had had about 50 to 65 starts on PET-MAD, where later ones have 112."], "formation_energy_eV": {"reaction": "3 CH4(g) + NH3(g) → CH3N(C)CH3* + 4.5 H2(g)", "rev-vdW-DF2": 1.93, "r²SCAN+rVV10": 2.2, "optB88-vdW": 1.94, "RPBE": 3.29, "range": "1.36 eV, 58% of their mean size (0.27 eV without RPBE)", "signs": "agree"}, "in_rev-vdW-DF2": {"bonded": "C to 3 Rh", "bonds_to_the_slab_Å": {"C1–Rh(s)": [1.99, 1.99, 2.07]}, "own_bonds_Å": {"C1–N2": 1.34, "N2–C3": 1.46, "N2–C7": 1.46}, "bader_charge_e": -0.05, "bader_charges_e": {"C1": 0.21, "N2": -1.1, "C3": 0.33, "C7": 0.33}, "work_function_eV": {"clean": 5.43, "with_it": 4.34}, "d_band_centre_of_the_bonded_atoms_when_clean_eV": -1.77, "largest_move_of_a_slab_atom_Å": 0.09, "wavenumbers_cm-1": "41 59 87 122 142 238 250 263 376 453 633 855 1029 1059 1103 1119 1181 1359 1382 1411 1414 1426 1429 1487 2913 2918 2979 2982 3019 3021", "structure_Å": "C1 0.00 0.00 1.31; N2 -0.11 -0.06 2.64; C3 0.52 -1.13 3.41; H4 0.81 -1.94 2.73; H5 1.43 -0.75 3.92; H6 -0.18 -1.51 4.17; C7 -0.71 1.02 3.41; H8 0.07 1.62 3.91; H9 -1.27 1.68 2.73; H10 -1.39 0.60 4.17; Rh(s) -1.44 -0.82 0.07; Rh(s) 1.32 -0.83 0.08; Rh(s) -0.06 1.56 0.08"}, "run_times": ["a search for a fragment's poses with the learned potential PET-MAD (74 atoms): 349 s on 16 vCPUs (AMD EPYC).", "relaxations with a learned potential, and not DFT (74 atoms): 25 s on one shared H100.", "rev-vdW-DF2 relaxation of a slab, 4 runs (64 to 74 atoms): 27 to 186 s each on 16 vCPUs (AMD EPYC).", "rev-vdW-DF2 single point on a slab, with a search for lower electronic states, 3 runs (64 to 74 atoms): 18 to 301 s each on 16 vCPUs (AMD EPYC).", "r²SCAN+rVV10 single point on a slab, with a search for lower electronic states, 2 runs (64 to 74 atoms): 101 to 262 s each on 16 vCPUs (AMD EPYC, Intel Xeon).", "optB88-vdW single point on a slab, with a search for lower electronic states, 2 runs (64 to 74 atoms): 40 to 97 s each on 16 vCPUs (AMD EPYC, Intel Xeon).", "RPBE single point on a slab, with a search for lower electronic states, 2 runs (64 to 74 atoms): 29 to 45 s each on 16 vCPUs (AMD EPYC).", "rev-vdW-DF2 force constants of an adsorbate by finite differences in the DFT code, 2 runs (74 atoms): 383 to 595 s each on 16 vCPUs (AMD EPYC)."]}